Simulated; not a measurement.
{"formula": "Cs3MnBr5", "space_group": "I4/mcm", "property": "magnetic ordering temperature, exchange couplings and magnons", "method": {"name": "r²SCAN+U+rVV10 (U = 1.7 eV on Mn) fit to collinear orders' energies, with a classical Monte Carlo", "program": "The DFT code and UppASD 6.0.2", "known_error": "On oxides and fluorides with a U it was mostly too low, and came within a quarter of the measured ordering temperature for 7 of 9 in our first test but only 1 of 11 in a second, where it gave 0.1 to 2 times the measured one, and it was far too high for a ferromagnetic iodide."}, "notes": ["These values belong to the calculated collinear order, which may well not be the real one, and another order would have others.", "The couplings are from the energies of collinear orders, with the relaxed crystal held. 8 runs were made, in cells of up to 36 atoms. The k-meshes have 8 to 16 points.", "The Curie–Weiss temperature is much rougher than an ordering temperature, and can have the wrong sign where couplings compete.", "With the same couplings, quantum spins S would have mean-field and Curie–Weiss temperatures (S + 1)/S times as large as these classical ones.", "With a U the couplings and magnons may still be too strong. Classical spins order too low, which can hide that in the temperature.", "The remaining notes are on the crystal's structure and ground state.", "In our tests on five chlorides and bromides, the gap in r²SCAN with a U was up to 1.5 eV too narrow.", "r²SCAN+U+rVV10 can choose the wrong magnetic order, or give one to a crystal that really has none."], "caution": "Some of these results are doubtful; see the notes after them.", "values": {"curie_temperature_K": null}, "structure": {"cell": {"a": 9.447, "c": 15.492}, "sites": [["Cs", "4a", 0, 0, 0.25], ["Cs", "8h", 0.1553, 0.6553, 0], ["Mn", "4b", 0, 0.5, 0.25], ["Br", "4c", 0, 0, 0], ["Br", "16l", 0.15, 0.65, 0.3462]], "relaxed_in": "r²SCAN+U+rVV10 (U = 1.7 eV on Mn)", "starting_structure": "a calculated one from the Materials Project"}, "ground_state": {"method": "r²SCAN+U+rVV10", "program": "dft", "energy_above_hull_meV_per_atom": 13, "magnetic_order": "ferromagnetic", "kind_of_order_is_decided_in_this_method": false}, "notes_on_the_results": {"notes": ["The fit is too poor for any of the figures below to be given as a value. Such a misfit comes from couplings of more than two spins, from orbitals that are filled differently in different orders, or from longer couplings than could be fitted.", "They are fitted to E = −Σ J e·e over pairs of unit vectors, so a positive J favours parallel spins. There are 2 couplings, out to 7.7 Å, which take in those of longer bonds. The fit misses the energies by 0.01 meV per spin, where those energies span 0.18 meV per spin. The spins are Mn 5.0 μB, by the orders' net moments.", "The chief couplings in meV, each with the first atom's number of such neighbours: Mn–Mn +0.01 (4 at 6.68 Å), −0.06 (2 at 7.75 Å).", "All of one atom's couplings add up to: Mn −0.08 meV.", "Cooled in UppASD, the model ends in another collinear order, 0.13 meV per spin below this order. In that state the Mn–Mn pairs at 7.75 Å that are parallel in this order have a mean cosine of −1.00.", "In a classical Monte Carlo (UppASD) the cooled state orders at 0.40 K, against 0.68 K in mean field. That state isn't the collinear order that was calculated. The Curie–Weiss temperature is −0.32 K.", "The remaining notes are on the crystal's structure and ground state.", "The magnetic order is undecided, since the lowest states are too close to rank with confidence.", "The gap depends on the order: in r²SCAN+U+rVV10 and on the same k-points, another state, with opposed spins and no net moment, has a gap that is 0.19 eV wider."]}, "run_times": {"this_property": ["r²SCAN+U+rVV10 single point, 2 runs (18 atoms, 16 k-points, spin-polarised): 29 to 33 s each on 4 vCPUs (AMD EPYC).", "r²SCAN+U+rVV10 single point, 6 runs (36 atoms, 8 k-points, spin-polarised): 12 to 15 s each on 16 vCPUs (AMD EPYC), summing to 84 s.", "UppASD, classical Heisenberg Monte Carlo temperature scan with the model's ground state (2 spins and 6 couplings per cell, supercells of some thousands of spins): 31 s on 16 vCPUs (AMD EPYC).", "Together these used 35 vCPU-minutes."]}}